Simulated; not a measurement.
{"formula": "Tl4CrI6", "space_group": "P4/mnc", "property": "magnetic ground state among collinear orders", "method": {"name": "r²SCAN+U+rVV10 (U = 1 eV on Cr)", "program": "dft", "known_error": "On oxides and halides with a U in our tests, it told rightly whether a magnet has a net moment or is an antiferromagnet in 158 of 184, missed measured ordered moments by 0.3 μB on average, and gave an order to 10 of 11 that really have none. Its competing phases and elements may have used any of our builds. Put on one zero, their energies agreed within 0.13 meV per atom in nine of ten, but about one magnetic run in fifty ended in another state."}, "notes": ["The moments are spins alone, and a site's is that within a sphere whose radius is about 0.4 of its atom's shortest bond.", "A label such as I1 counts that element's sites, in the structure's order.", "The values with spin–orbit coupling rest on a further run, with no atom moved and the spins started along c. All the others leave it out.", "A measured crystal that otherwise matches it is reported with a distortion to a lower symmetry, which the calculated one lacks.", "In our tests on five chlorides and bromides, the gap in r²SCAN with a U was up to 1.5 eV too narrow."], "caution": "Some of these results are doubtful; see the notes after them.", "values": {"magnetic_order": "ferromagnetic", "kind_of_order_is_decided_in_this_method": false, "net_moment_μB_per_formula_unit": 4.0, "magnetisation_T": 0.12, "site_moments_μB": {"Cr": 3.72, "I1": -0.04}, "with_spin_orbit": {"sizes_of_spin_moments_μB": {"Cr": 3.73}, "net_spin_moment_μB_per_formula_unit": 4.01}, "without_it_on_the_same_k_points": {"sizes_of_spin_moments_μB": {"Cr": 3.72}, "net_spin_moment_μB_per_formula_unit": 4.0}, "list_of_orders": [{"order": "spins opposed in half of the Cr–Cr pairs at 8.02 Å", "energy_meV_per_magnetic_atom": -0.2}, {"order": "parallel spins", "energy_meV_per_magnetic_atom": 0}, {"order": "spins opposed in all of the Cr–Cr pairs at 8.02 Å", "energy_meV_per_magnetic_atom": 0.1}]}, "structure": {"cell": {"a": 9.053, "c": 9.65}, "sites": [["Tl", "8g", 0.1427, 0.6427, 0.25], ["Cr", "2a", 0, 0, 0], ["I", "4e", 0, 0, 0.2839], ["I", "8h", 0.142, 0.3033, 0]], "relaxed_in": "r²SCAN+U+rVV10 (U = 1 eV on Cr)", "starting_structure": "a calculated one from the Materials Project"}, "ground_state": {"method": "r²SCAN+U+rVV10", "program": "dft", "energy_above_hull_meV_per_atom": 0}, "notes_on_the_results": {"notes": ["By their coarse meshes of k-points, the list's energies can be several meV off.", "The magnetic order is undecided, since the lowest states are too close to rank with confidence. One of them has opposed spins and no net moment, and the values are for another. The spins lie 8.0 Å or more apart and hardly couple, so they would be paramagnetic at all but the lowest temperatures.", "No state is clearly lower than this one, of those found from three collinear starts. The list's distances and energies, per Cr, are from rougher runs with fewer k-points, on the structure relaxed from parallel spins. With the full k-points, and relaxed only where that promised a gain, the best other state lies 0.2 meV per Cr lower. That is so slight that parallel spins are shown by convention. The gap depends on the order: in r²SCAN+U+rVV10 and on the same k-points, another state, with opposed spins and no net moment, has a gap that is 0.09 eV wider. In the rougher runs, an opposed order at +0.1 meV per Cr has a gap in r²SCAN+U+rVV10 that is 0.23 eV wider than parallel spins'.", "The electrons with a U may settle in several states, and this is the lowest that a search found in this cell.", "The ground state's band edges weren't searched for again with spin–orbit coupling, so its gap with that may be too wide."]}}